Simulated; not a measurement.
{"series": "A molecule breaks one of a surface atom's bonds (the etchant: HF; the surface: β-Si₃N₄(0001) with 6.0 NH₂ and 6.0 NH per nm²; the site: 1; the bond: to *N (a back bond); the atom's end groups: (NH₂); the atom's bonds to the solid: 3)", "what_changes": "the proton's relay", "about": "These values are gathered from the members' own records, and the series may have further members that aren't given here. A pair of members is compared in the methods that have both. The methods disagree on it if two put it in opposite orders, each by more than any stated margin, and it's otherwise too close to tell if one is within that margin. Signs are counted likewise. A percentage is null where the mean size is within the margin. Agreement between methods doesn't show that they're right.", "quantities": [{"quantity": "the barrier from the lowest earlier minimum on the surface to the saddle, in eV", "methods_and_checks": ["Plane-wave PAW DFT on slabs in the DFT code, with no zero-point terms. A learned potential proposed the structures, r²SCAN+rVV10 converged them, and any other method is a single point on those. Where 17 saddles from the same search were set against experiments, mostly for small molecules on silicon and metals, r²SCAN+rVV10's energy from the gas was off by 0.38 eV on average (70% of their mean size), and too low in 16. Against seven measured activation energies of eliminations from silanes, halodisilanes and germanes in the gas, r²SCAN+rVV10 with zero-point terms was off by 0.18 eV on average (8%), and missed our mark on the changes between like reactions (0.28 eV off, or about 100% of their mean size). On those molecules ωB97M-V (7%) and CCSD(T) (5%) met our marks. The highest step of one atom's removal didn't predict the measured activation energies of eight whole etches of Si and SiO₂, and missed our mark. Three of those, all by halogens or their atoms, had a stage for which no path to a stable product was found, and the other five were off by 0.8 eV on average (about 80%). RPBE has no dispersion term, so can put a state that dispersion binds, as it does a large adsorbed molecule, far too high. The methods' agreement is therefore also counted without it. A value “on a cluster” is a hybrid's on the slab, corrected to the named method on a cluster that is cut from it, and so isn't independent of that hybrid's."], "members": [{"member": "HF", "note": "Its own record lists a doubt. Its path starts with one bond already parted, for which no saddle was located. In its adsorbed complex a proton is shared or has passed to a base.", "r²SCAN+rVV10": 1.85, "CCSD(T) on a cluster": 1.83, "HSE06-D3(BJ)": 1.95, "rev-vdW-DF2": 1.95, "RPBE": 2.15, "ωB97M-V": 1.79}, {"member": "H₂O", "note": "Its own record lists a doubt.", "r²SCAN+rVV10": 1.8, "CCSD(T) on a cluster": 1.91, "HSE06-D3(BJ)": 1.93, "rev-vdW-DF2": 1.75, "RPBE": 1.93, "ωB97M-V": 1.78}, {"member": "NH₃", "note": "Its own record lists a doubt.", "r²SCAN+rVV10": 1.69, "CCSD(T) on a cluster": 1.78, "HSE06-D3(BJ)": 1.85, "rev-vdW-DF2": 1.67, "RPBE": 2.03, "ωB97M-V": 1.68}, {"member": "a group of the surface", "note": "Its own record lists a doubt.", "r²SCAN+rVV10": 1.96, "CCSD(T) on a cluster": 2.05, "HSE06-D3(BJ)": 2.09, "rev-vdW-DF2": 1.9, "RPBE": 2.07, "ωB97M-V": 1.97}, {"member": "none", "note": "Its own record lists a doubt.", "r²SCAN+rVV10": 1.88, "CCSD(T) on a cluster": 1.93, "HSE06-D3(BJ)": 2.03, "rev-vdW-DF2": 1.86, "RPBE": 2.31, "ωB97M-V": 1.84}], "agreement": {"margin": 0.03, "all methods but CCSD(T) on a cluster and RPBE": {"on_each_member's_sign": {"agree": 5, "disagree": 0}, "on_each_pair's_order": {"agree": 7, "disagree": 2, "too_close_to_tell": 1}}, "all methods": {"on_each_member's_sign": {"agree": 5, "disagree": 0}, "on_each_pair's_order": {"agree": 4, "disagree": 5, "too_close_to_tell": 1}}, "HSE06-D3(BJ) against r²SCAN+rVV10": {"on_each_member's_sign": {"agree": 5, "disagree": 0}, "on_each_pair's_order": {"agree": 8, "disagree": 0, "too_close_to_tell": 2}, "mean_difference": 0.134, "mean_absolute_difference_as_percent_of_the_mean_size": 7.3, "mean_absolute_difference_in_changes_between_members_as_percent_of_their_mean_size": 22.6}, "rev-vdW-DF2 against r²SCAN+rVV10": {"on_each_member's_sign": {"agree": 5, "disagree": 0}, "on_each_pair's_order": {"agree": 8, "disagree": 1, "too_close_to_tell": 1}, "mean_difference": -0.01, "mean_absolute_difference_as_percent_of_the_mean_size": 2.7, "mean_absolute_difference_in_changes_between_members_as_percent_of_their_mean_size": 56.5}, "ωB97M-V against r²SCAN+rVV10": {"on_each_member's_sign": {"agree": 5, "disagree": 0}, "on_each_pair's_order": {"agree": 8, "disagree": 0, "too_close_to_tell": 2}, "mean_difference": -0.024, "mean_absolute_difference_as_percent_of_the_mean_size": 1.5, "mean_absolute_difference_in_changes_between_members_as_percent_of_their_mean_size": 27.4}, "CCSD(T) on a cluster against r²SCAN+rVV10": {"on_each_member's_sign": {"agree": 5, "disagree": 0}, "on_each_pair's_order": {"agree": 7, "disagree": 1, "too_close_to_tell": 2}, "mean_difference": 0.064, "mean_absolute_difference_as_percent_of_the_mean_size": 3.9, "mean_absolute_difference_in_changes_between_members_as_percent_of_their_mean_size": 48.4}, "RPBE against r²SCAN+rVV10": {"on_each_member's_sign": {"agree": 5, "disagree": 0}, "on_each_pair's_order": {"agree": 6, "disagree": 3, "too_close_to_tell": 1}, "mean_difference": 0.262, "mean_absolute_difference_as_percent_of_the_mean_size": 14.3, "mean_absolute_difference_in_changes_between_members_as_percent_of_their_mean_size": 137.1}}}, {"quantity": "the largest rise on the whole way from the reactants to the products, any desorption included, in eV", "methods_and_checks": ["Plane-wave PAW DFT on slabs in the DFT code, with no zero-point terms. A learned potential proposed the structures, r²SCAN+rVV10 converged them, and any other method is a single point on those. Where 17 saddles from the same search were set against experiments, mostly for small molecules on silicon and metals, r²SCAN+rVV10's energy from the gas was off by 0.38 eV on average (70% of their mean size), and too low in 16. Against seven measured activation energies of eliminations from silanes, halodisilanes and germanes in the gas, r²SCAN+rVV10 with zero-point terms was off by 0.18 eV on average (8%), and missed our mark on the changes between like reactions (0.28 eV off, or about 100% of their mean size). On those molecules ωB97M-V (7%) and CCSD(T) (5%) met our marks. The highest step of one atom's removal didn't predict the measured activation energies of eight whole etches of Si and SiO₂, and missed our mark. Three of those, all by halogens or their atoms, had a stage for which no path to a stable product was found, and the other five were off by 0.8 eV on average (about 80%). RPBE has no dispersion term, so can put a state that dispersion binds, as it does a large adsorbed molecule, far too high. The methods' agreement is therefore also counted without it. A value “on a cluster” is a hybrid's on the slab, corrected to the named method on a cluster that is cut from it, and so isn't independent of that hybrid's."], "members": [{"member": "HF", "note": "Its own record lists a doubt. Its path starts with one bond already parted, for which no saddle was located. In its adsorbed complex a proton is shared or has passed to a base. It includes the relay's own desorption. In r²SCAN+rVV10 its surface after the step lies 0.96 eV above the lowest product found, so a better way to the gas may need up to that much less.", "r²SCAN+rVV10": 2.18, "CCSD(T) on a cluster": 1.98, "HSE06-D3(BJ)": 2.16, "rev-vdW-DF2": 2.25, "RPBE": 2.26, "ωB97M-V": 2.04}, {"member": "H₂O", "note": "Its own record lists a doubt. It includes the relay's own desorption. In r²SCAN+rVV10 its surface after the step lies 0.96 eV above the lowest product found, so a better way to the gas may need up to that much less.", "r²SCAN+rVV10": 2.05, "CCSD(T) on a cluster": 1.97, "HSE06-D3(BJ)": 2.09, "rev-vdW-DF2": 2.12, "RPBE": 2.07, "ωB97M-V": 1.94}, {"member": "NH₃", "note": "Its own record lists a doubt. It includes the relay's own desorption. In r²SCAN+rVV10 its surface after the step lies 0.96 eV above the lowest product found, so a better way to the gas may need up to that much less.", "r²SCAN+rVV10": 1.78, "CCSD(T) on a cluster": 1.78, "HSE06-D3(BJ)": 1.88, "rev-vdW-DF2": 1.91, "RPBE": 2.05, "ωB97M-V": 1.71}, {"member": "a group of the surface", "note": "Its own record lists a doubt.", "r²SCAN+rVV10": 1.96, "CCSD(T) on a cluster": 2.05, "HSE06-D3(BJ)": 2.09, "rev-vdW-DF2": 1.9, "RPBE": 2.07, "ωB97M-V": 1.97}, {"member": "none", "note": "Its own record lists a doubt.", "r²SCAN+rVV10": 1.88, "CCSD(T) on a cluster": 1.93, "HSE06-D3(BJ)": 2.03, "rev-vdW-DF2": 1.86, "RPBE": 2.31, "ωB97M-V": 1.84}], "agreement": {"margin": 0.03, "all methods but CCSD(T) on a cluster and RPBE": {"on_each_member's_sign": {"agree": 5, "disagree": 0}, "on_each_pair's_order": {"agree": 7, "disagree": 1, "too_close_to_tell": 2}}, "all methods": {"on_each_member's_sign": {"agree": 5, "disagree": 0}, "on_each_pair's_order": {"agree": 1, "disagree": 6, "too_close_to_tell": 3}}, "HSE06-D3(BJ) against r²SCAN+rVV10": {"on_each_member's_sign": {"agree": 5, "disagree": 0}, "on_each_pair's_order": {"agree": 9, "disagree": 0, "too_close_to_tell": 1}, "mean_difference": 0.08, "mean_absolute_difference_as_percent_of_the_mean_size": 4.5, "mean_absolute_difference_in_changes_between_members_as_percent_of_their_mean_size": 44.3}, "rev-vdW-DF2 against r²SCAN+rVV10": {"on_each_member's_sign": {"agree": 5, "disagree": 0}, "on_each_pair's_order": {"agree": 8, "disagree": 1, "too_close_to_tell": 1}, "mean_difference": 0.038, "mean_absolute_difference_as_percent_of_the_mean_size": 3.6, "mean_absolute_difference_in_changes_between_members_as_percent_of_their_mean_size": 48.5}, "ωB97M-V against r²SCAN+rVV10": {"on_each_member's_sign": {"agree": 5, "disagree": 0}, "on_each_pair's_order": {"agree": 9, "disagree": 0, "too_close_to_tell": 1}, "mean_difference": -0.07, "mean_absolute_difference_as_percent_of_the_mean_size": 3.8, "mean_absolute_difference_in_changes_between_members_as_percent_of_their_mean_size": 38.1}, "CCSD(T) on a cluster against r²SCAN+rVV10": {"on_each_member's_sign": {"agree": 5, "disagree": 0}, "on_each_pair's_order": {"agree": 7, "disagree": 2, "too_close_to_tell": 1}, "mean_difference": -0.028, "mean_absolute_difference_as_percent_of_the_mean_size": 4.3, "mean_absolute_difference_in_changes_between_members_as_percent_of_their_mean_size": 73.2}, "RPBE against r²SCAN+rVV10": {"on_each_member's_sign": {"agree": 5, "disagree": 0}, "on_each_pair's_order": {"agree": 4, "disagree": 3, "too_close_to_tell": 3}, "mean_difference": 0.182, "mean_absolute_difference_as_percent_of_the_mean_size": 9.2, "mean_absolute_difference_in_changes_between_members_as_percent_of_their_mean_size": 104.1}}}, {"quantity": "the saddle's energy from the gas, in eV", "methods_and_checks": ["Plane-wave PAW DFT on slabs in the DFT code, with no zero-point terms. A learned potential proposed the structures, r²SCAN+rVV10 converged them, and any other method is a single point on those. Where 17 saddles from the same search were set against experiments, mostly for small molecules on silicon and metals, r²SCAN+rVV10's energy from the gas was off by 0.38 eV on average (70% of their mean size), and too low in 16. Against seven measured activation energies of eliminations from silanes, halodisilanes and germanes in the gas, r²SCAN+rVV10 with zero-point terms was off by 0.18 eV on average (8%), and missed our mark on the changes between like reactions (0.28 eV off, or about 100% of their mean size). On those molecules ωB97M-V (7%) and CCSD(T) (5%) met our marks. The highest step of one atom's removal didn't predict the measured activation energies of eight whole etches of Si and SiO₂, and missed our mark. Three of those, all by halogens or their atoms, had a stage for which no path to a stable product was found, and the other five were off by 0.8 eV on average (about 80%). RPBE has no dispersion term, so can put a state that dispersion binds, as it does a large adsorbed molecule, far too high. The methods' agreement is therefore also counted without it. A value “on a cluster” is a hybrid's on the slab, corrected to the named method on a cluster that is cut from it, and so isn't independent of that hybrid's."], "members": [{"member": "HF", "note": "Its own record lists a doubt. Its path starts with one bond already parted, for which no saddle was located. In its adsorbed complex a proton is shared or has passed to a base.", "r²SCAN+rVV10": 0.21, "CCSD(T) on a cluster": 0.54, "HSE06-D3(BJ)": 0.51, "rev-vdW-DF2": 0.46, "RPBE": 1.29, "ωB97M-V": 0.39}, {"member": "H₂O", "note": "Its own record lists a doubt.", "r²SCAN+rVV10": 0.29, "CCSD(T) on a cluster": 0.63, "HSE06-D3(BJ)": 0.55, "rev-vdW-DF2": 0.39, "RPBE": 1.26, "ωB97M-V": 0.47}, {"member": "NH₃", "note": "Its own record lists a doubt.", "r²SCAN+rVV10": 0.46, "CCSD(T) on a cluster": 0.76, "HSE06-D3(BJ)": 0.68, "rev-vdW-DF2": 0.51, "RPBE": 1.37, "ωB97M-V": 0.61}, {"member": "a group of the surface", "note": "Its own record lists a doubt.", "r²SCAN+rVV10": 1.19, "CCSD(T) on a cluster": 1.47, "HSE06-D3(BJ)": 1.38, "rev-vdW-DF2": 1.19, "RPBE": 1.63, "ωB97M-V": 1.35}, {"member": "none", "note": "Its own record lists a doubt.", "r²SCAN+rVV10": 1.09, "CCSD(T) on a cluster": 1.3, "HSE06-D3(BJ)": 1.31, "rev-vdW-DF2": 1.12, "RPBE": 1.81, "ωB97M-V": 1.16}], "agreement": {"margin": 0.03, "all methods but CCSD(T) on a cluster and RPBE": {"on_each_member's_sign": {"agree": 5, "disagree": 0}, "on_each_pair's_order": {"agree": 9, "disagree": 1}}, "all methods": {"on_each_member's_sign": {"agree": 5, "disagree": 0}, "on_each_pair's_order": {"agree": 8, "disagree": 2}}, "HSE06-D3(BJ) against r²SCAN+rVV10": {"on_each_member's_sign": {"agree": 5, "disagree": 0}, "on_each_pair's_order": {"agree": 10, "disagree": 0}, "mean_difference": 0.238, "mean_absolute_difference_as_percent_of_the_mean_size": 36.7, "mean_absolute_difference_in_changes_between_members_as_percent_of_their_mean_size": 9.4}, "rev-vdW-DF2 against r²SCAN+rVV10": {"on_each_member's_sign": {"agree": 5, "disagree": 0}, "on_each_pair's_order": {"agree": 9, "disagree": 1}, "mean_difference": 0.086, "mean_absolute_difference_as_percent_of_the_mean_size": 13.3, "mean_absolute_difference_in_changes_between_members_as_percent_of_their_mean_size": 20.7}, "ωB97M-V against r²SCAN+rVV10": {"on_each_member's_sign": {"agree": 5, "disagree": 0}, "on_each_pair's_order": {"agree": 10, "disagree": 0}, "mean_difference": 0.148, "mean_absolute_difference_as_percent_of_the_mean_size": 22.8, "mean_absolute_difference_in_changes_between_members_as_percent_of_their_mean_size": 9.1}, "CCSD(T) on a cluster against r²SCAN+rVV10": {"on_each_member's_sign": {"agree": 5, "disagree": 0}, "on_each_pair's_order": {"agree": 10, "disagree": 0}, "mean_difference": 0.292, "mean_absolute_difference_as_percent_of_the_mean_size": 45.1, "mean_absolute_difference_in_changes_between_members_as_percent_of_their_mean_size": 11.2}, "RPBE against r²SCAN+rVV10": {"on_each_member's_sign": {"agree": 5, "disagree": 0}, "on_each_pair's_order": {"agree": 8, "disagree": 1, "too_close_to_tell": 1}, "mean_difference": 0.824, "mean_absolute_difference_as_percent_of_the_mean_size": 127.2, "mean_absolute_difference_in_changes_between_members_as_percent_of_their_mean_size": 55.4}}}, {"quantity": "the adsorption energy, in eV", "methods_and_checks": ["Plane-wave PAW DFT on slabs in the DFT code, with no zero-point terms. A learned potential proposed the structures, r²SCAN+rVV10 converged them, and any other method is a single point on those. Where 17 saddles from the same search were set against experiments, mostly for small molecules on silicon and metals, r²SCAN+rVV10's energy from the gas was off by 0.38 eV on average (70% of their mean size), and too low in 16. Against seven measured activation energies of eliminations from silanes, halodisilanes and germanes in the gas, r²SCAN+rVV10 with zero-point terms was off by 0.18 eV on average (8%), and missed our mark on the changes between like reactions (0.28 eV off, or about 100% of their mean size). On those molecules ωB97M-V (7%) and CCSD(T) (5%) met our marks. The highest step of one atom's removal didn't predict the measured activation energies of eight whole etches of Si and SiO₂, and missed our mark. Three of those, all by halogens or their atoms, had a stage for which no path to a stable product was found, and the other five were off by 0.8 eV on average (about 80%). RPBE has no dispersion term, so can put a state that dispersion binds, as it does a large adsorbed molecule, far too high. The methods' agreement is therefore also counted without it. A value “on a cluster” is a hybrid's on the slab, corrected to the named method on a cluster that is cut from it, and so isn't independent of that hybrid's."], "members": [{"member": "HF", "note": "Its own record lists a doubt. Its path starts with one bond already parted, for which no saddle was located. In its adsorbed complex a proton is shared or has passed to a base.", "r²SCAN+rVV10": -1.64, "CCSD(T) on a cluster": -1.3, "HSE06-D3(BJ)": -1.44, "rev-vdW-DF2": -1.5, "ωB97M-V": -1.4}, {"member": "H₂O", "note": "Its own record lists a doubt.", "r²SCAN+rVV10": -1.5, "CCSD(T) on a cluster": -1.28, "HSE06-D3(BJ)": -1.37, "rev-vdW-DF2": -1.36, "RPBE": -0.67, "ωB97M-V": -1.31}, {"member": "NH₃", "note": "Its own record lists a doubt.", "r²SCAN+rVV10": -1.23, "CCSD(T) on a cluster": -1.02, "HSE06-D3(BJ)": -1.17, "rev-vdW-DF2": -1.15, "RPBE": -0.65, "ωB97M-V": -1.07}, {"member": "a group of the surface", "note": "Its own record lists a doubt.", "r²SCAN+rVV10": -0.77, "CCSD(T) on a cluster": -0.58, "HSE06-D3(BJ)": -0.71, "rev-vdW-DF2": -0.71, "ωB97M-V": -0.62}, {"member": "none", "note": "Its own record lists a doubt.", "r²SCAN+rVV10": -0.8, "CCSD(T) on a cluster": -0.64, "HSE06-D3(BJ)": -0.72, "rev-vdW-DF2": -0.73, "RPBE": -0.5, "ωB97M-V": -0.68}]}, {"quantity": "the reaction energy, in eV", "methods_and_checks": ["Plane-wave PAW DFT on slabs in the DFT code, with no zero-point terms. A learned potential proposed the structures, r²SCAN+rVV10 converged them, and any other method is a single point on those. Where 17 saddles from the same search were set against experiments, mostly for small molecules on silicon and metals, r²SCAN+rVV10's energy from the gas was off by 0.38 eV on average (70% of their mean size), and too low in 16. Against seven measured activation energies of eliminations from silanes, halodisilanes and germanes in the gas, r²SCAN+rVV10 with zero-point terms was off by 0.18 eV on average (8%), and missed our mark on the changes between like reactions (0.28 eV off, or about 100% of their mean size). On those molecules ωB97M-V (7%) and CCSD(T) (5%) met our marks. The highest step of one atom's removal didn't predict the measured activation energies of eight whole etches of Si and SiO₂, and missed our mark. Three of those, all by halogens or their atoms, had a stage for which no path to a stable product was found, and the other five were off by 0.8 eV on average (about 80%). RPBE has no dispersion term, so can put a state that dispersion binds, as it does a large adsorbed molecule, far too high. The methods' agreement is therefore also counted without it. A value “on a cluster” is a hybrid's on the slab, corrected to the named method on a cluster that is cut from it, and so isn't independent of that hybrid's. A relay comes back unchanged, so it can't change this energy. Any differences here only show which forms of the surface and the product each case's search found."], "members": [{"member": "HF", "note": "Its own record lists a doubt. In its adsorbed complex a proton is shared or has passed to a base. It's to the lowest product found, which is at another bond or site than the path. The path's own is +0.55 eV in r²SCAN+rVV10.", "r²SCAN+rVV10": -0.41, "CCSD(T) on a cluster": -0.22, "HSE06-D3(BJ)": -0.21, "rev-vdW-DF2": -0.27, "RPBE": 0.05, "ωB97M-V": -0.28}, {"member": "H₂O", "note": "Its own record lists a doubt. It's to the lowest product found, which is at another bond or site than the path. The path's own is +0.55 eV in r²SCAN+rVV10.", "r²SCAN+rVV10": -0.41, "CCSD(T) on a cluster": -0.22, "HSE06-D3(BJ)": -0.21, "rev-vdW-DF2": -0.27, "RPBE": 0.04, "ωB97M-V": -0.28}, {"member": "NH₃", "note": "Its own record lists a doubt. It's to the lowest product found, which is at another bond or site than the path. The path's own is +0.55 eV in r²SCAN+rVV10.", "r²SCAN+rVV10": -0.41, "CCSD(T) on a cluster": -0.22, "HSE06-D3(BJ)": -0.21, "rev-vdW-DF2": -0.27, "RPBE": 0.04, "ωB97M-V": -0.28}, {"member": "a group of the surface", "note": "Its own record lists a doubt. It's to the lowest product found. The path's own is -0.28 eV in r²SCAN+rVV10.", "r²SCAN+rVV10": -0.41, "CCSD(T) on a cluster": -0.23, "HSE06-D3(BJ)": -0.21, "rev-vdW-DF2": -0.27, "RPBE": 0.04, "ωB97M-V": -0.28}, {"member": "none", "note": "Its own record lists a doubt. It's to the lowest product found. The path's own is -0.11 eV in r²SCAN+rVV10.", "r²SCAN+rVV10": -0.41, "CCSD(T) on a cluster": -0.22, "HSE06-D3(BJ)": -0.21, "rev-vdW-DF2": -0.27, "RPBE": 0.04, "ωB97M-V": -0.28}], "agreement": {"margin": 0.03, "all methods but CCSD(T) on a cluster and RPBE": {"on_each_member's_sign": {"agree": 5, "disagree": 0}, "on_each_pair's_order": {"agree": 0, "disagree": 0, "too_close_to_tell": 10}}, "all methods": {"on_each_member's_sign": {"agree": 0, "disagree": 5}, "on_each_pair's_order": {"agree": 0, "disagree": 0, "too_close_to_tell": 10}}, "HSE06-D3(BJ) against r²SCAN+rVV10": {"on_each_member's_sign": {"agree": 5, "disagree": 0}, "on_each_pair's_order": {"agree": 0, "disagree": 0, "too_close_to_tell": 10}, "mean_difference": 0.2, "mean_absolute_difference_as_percent_of_the_mean_size": 48.8, "mean_absolute_difference_in_changes_between_members_as_percent_of_their_mean_size": null}, "rev-vdW-DF2 against r²SCAN+rVV10": {"on_each_member's_sign": {"agree": 5, "disagree": 0}, "on_each_pair's_order": {"agree": 0, "disagree": 0, "too_close_to_tell": 10}, "mean_difference": 0.14, "mean_absolute_difference_as_percent_of_the_mean_size": 34.1, "mean_absolute_difference_in_changes_between_members_as_percent_of_their_mean_size": null}, "ωB97M-V against r²SCAN+rVV10": {"on_each_member's_sign": {"agree": 5, "disagree": 0}, "on_each_pair's_order": {"agree": 0, "disagree": 0, "too_close_to_tell": 10}, "mean_difference": 0.13, "mean_absolute_difference_as_percent_of_the_mean_size": 31.7, "mean_absolute_difference_in_changes_between_members_as_percent_of_their_mean_size": null}, "CCSD(T) on a cluster against r²SCAN+rVV10": {"on_each_member's_sign": {"agree": 5, "disagree": 0}, "on_each_pair's_order": {"agree": 0, "disagree": 0, "too_close_to_tell": 10}, "mean_difference": 0.188, "mean_absolute_difference_as_percent_of_the_mean_size": 45.9, "mean_absolute_difference_in_changes_between_members_as_percent_of_their_mean_size": null}, "RPBE against r²SCAN+rVV10": {"on_each_member's_sign": {"agree": 0, "disagree": 5}, "on_each_pair's_order": {"agree": 0, "disagree": 0, "too_close_to_tell": 10}, "mean_difference": 0.452, "mean_absolute_difference_as_percent_of_the_mean_size": 110.2, "mean_absolute_difference_in_changes_between_members_as_percent_of_their_mean_size": null}}}]}